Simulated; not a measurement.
{"material": "amorphous Al₀.₅Hf₀.₅O₁.₀₇N₀.₄₆ on GaN", "family": "amorphous insulators on GaN and silicon carbide", "design": {"channel": "GaN", "host": "Al", "guest": "Hf", "share": 0.5, "nitrogen": 0.3}, "what": "one periodic stack of amorphous Al₀.₅Hf₀.₅O₁.₀₇N₀.₄₆ and GaN(0001), with two interfaces", "formula": "Al24Ga120Hf24H18N144O57", "method": "Quenched from the melt with the learned potential PET-MAD, and partly relaxed in r²SCAN with the channel's inner planes held. The barriers use this stack's line-up, HSE06 edges for the channel, and dielectric-dependent PBE0 edges for the vibrating glass. The channel is two mirrored halves, whose backs are capped with hydrogen and face each other across a gap.", "check_against_measurements": {"summary": "Barriers for holes were compared with 18 photoemission values from three groups, mostly of simple oxides on GaN. A change of insulator within one group's values was 0.63 eV off, against 1.03 eV for predicting no change, but among the metal oxides alone it was hardly better than predicting no change. Barriers for electrons failed the same check (1.6 eV off, no better than no change), and oxynitrides, the interface's own dipole and the other properties are unchecked.", "properties": {"barrier for holes": {"bar": "missed, with an error in a change of 0.63 eV, where 0.5 was allowed and predicting no change gives 1.03", "least_change_taken_as_resolved": "0.65 eV"}}, "failed": {"barrier for electrons": "an error in a change of 1.63 eV, against a bar of 0.50 and 1.60 for predicting no change"}}, "known_limit": "Against 12 measured cases on GaN and SiC, ten of this method's conduction edges were within about 0.8 eV, as often high as low. MgO's was about 3 eV too low, and that of an oxide of Al and Ti 1.5 eV too high. So a change in the barrier for electrons between insulators was no better than predicting none.", "caveats": ["By our own rule, a cell is partly crystallised if its cations' strongest Bragg peak is over half a perfect crystal's. Glassy ones have 0.15 to 0.4 of it, and some lie between.", "The hybrid's gaps of these glasses can miss those of real films by about 2 eV either way. Silica's is 9.9 eV against a measured 8.9 (Afanas'ev and Stesmans, 2000), and MgO's barriers on GaN are 2.3 eV for holes and 0.1 for electrons, against a measured 1.2 and 2.8 (Supardan and colleagues, 2019)."], "against_photoemission": "This very pair wasn't compared. In the check's Al₂O₃ on GaN, the insulator's conduction edge over the channel's valence edge is 0.13 eV above the median of 3 series of measurements (whose values span 0.8 eV), and the barrier for holes is within 0.1 eV of the median of 2 series of measurements (whose values span 0.8 eV). In the check's Al₀.₆₄Ti₀.₃₆O₁.₆₈ on GaN, the insulator's conduction edge over the channel's valence edge is 1.55 eV above one group's measured value, and the barrier for holes is 0.66 eV above one group's measured value. In the check's HfO₂ on GaN, the barrier for holes is 0.31 eV above the median of 2 series of measurements (whose values span 1.3 eV). Nitrogen moves the valence edge, and this design may miss by another amount.", "quench_ps": 13.8, "partly_crystallised": false, "strongest_bragg_peak_of_the_cations": 0.241, "barriers_ev": {"electrons": 1.502, "holes": 0.116}, "r2scan_gap_at_one_k_point_ev": 1.61, "largest_force_left_ev_angstrom": 0.059, "structure_from_learned_potential": {"lattice_angstrom": [[9.567, 5.524, 0.0], [-9.567, 5.524, 0.0], [0.0, 0.0, 46.094]], "sites_fractional": [["Ga", 0.9976, 0.4997, 0.611], ["Ga", 0.1606, 0.8299, 0.6073], ["Ga", 0.0073, 0.006, 0.6111], ["Ga", 0.1686, 0.3378, 0.6098], ["Ga", 0.3275, 0.6678, 0.6099], ["Ga", 0.3349, 0.1717, 0.6059], ["Ga", 0.4997, 0.504, 0.6056], ["Ga", 0.6637, 0.839, 0.6089], ["Ga", 0.4999, 0.0041, 0.6043], ["Ga", 0.6737, 0.3386, 0.6069], ["Ga", 0.828, 0.6725, 0.6058], ["Ga", 0.8342, 0.1658, 0.6095], ["N", 0.161, 0.6643, 0.5946], ["N", 0.3278, 0.9998, 0.5942], ["N", 0.1675, 0.1721, 0.5949], ["N", 0.3293, 0.5035, 0.5945], ["N", 0.4951, 0.8323, 0.5947], ["N", 0.5042, 0.3358, 0.5936], ["N", 0.6642, 0.6743, 0.5929], ["N", 0.8368, 0.0003, 0.596], ["N", 0.6721, 0.1698, 0.5933], ["N", 0.8372, 0.5082, 0.5951], ["N", 0.9995, 0.8386, 0.5944], ["N", 0.9997, 0.3338, 0.5959], ["Ga", 0.1657, 0.6656, 0.5525], ["Ga", 0.3319, 0.9995, 0.5516], ["Ga", 0.1658, 0.1674, 0.5524], ["Ga", 0.3318, 0.5004, 0.5523], ["Ga", 0.4991, 0.8316, 0.5522], ["Ga", 0.501, 0.3337, 0.5516], ["Ga", 0.6664, 0.6681, 0.5513], ["Ga", 0.8341, 0.9999, 0.5531], ["Ga", 0.6686, 0.1676, 0.5515], ["Ga", 0.8349, 0.5012, 0.5524], ["Ga", 0.0003, 0.8348, 0.5522], ["Ga", 0.0, 0.3335, 0.5531], ["N", 0.0, 0.5, 0.5385], ["N", 0.1667, 0.8333, 0.5385], ["N", 0.0, 0.0, 0.5385], ["N", 0.1667, 0.3333, 0.5385], ["N", 0.3333, 0.6667, 0.5385], ["N", 0.3333, 0.1667, 0.5385], ["N", 0.5, 0.5, 0.5385], ["N", 0.6667, 0.8333, 0.5385], ["N", 0.5, 0.0, 0.5385], ["N", 0.6667, 0.3333, 0.5385], ["N", 0.8333, 0.6667, 0.5385], ["N", 0.8333, 0.1667, 0.5385], ["Ga", 0.0, 0.5, 0.496], ["Ga", 0.1667, 0.8333, 0.496], ["Ga", 0.0, 0.0, 0.496], ["Ga", 0.1667, 0.3333, 0.496], ["Ga", 0.3333, 0.6667, 0.496], ["Ga", 0.3333, 0.1667, 0.496], ["Ga", 0.5, 0.5, 0.496], ["Ga", 0.6667, 0.8333, 0.496], ["Ga", 0.5, 0.0, 0.496], ["Ga", 0.6667, 0.3333, 0.496], ["Ga", 0.8333, 0.6667, 0.496], ["Ga", 0.8333, 0.1667, 0.496], ["N", 0.1667, 0.6667, 0.4821], ["N", 0.3333, 1.0, 0.4821], ["N", 0.1667, 0.1667, 0.4821], ["N", 0.3333, 0.5, 0.4821], ["N", 0.5, 0.8333, 0.4821], ["N", 0.5, 0.3333, 0.4821], ["N", 0.6667, 0.6667, 0.4821], ["N", 0.8333, 1.0, 0.4821], ["N", 0.6667, 0.1667, 0.4821], ["N", 0.8333, 0.5, 0.4821], ["N", 0.0, 0.8333, 0.4821], ["N", 1.0, 0.3333, 0.4821], ["Ga", 0.1667, 0.6667, 0.4397], ["Ga", 0.3333, 1.0, 0.4397], ["Ga", 0.1667, 0.1667, 0.4397], ["Ga", 0.3333, 0.5, 0.4397], ["Ga", 0.5, 0.8333, 0.4397], ["Ga", 0.5, 0.3333, 0.4397], ["Ga", 0.6667, 0.6667, 0.4397], ["Ga", 0.8333, 1.0, 0.4397], ["Ga", 0.6667, 0.1667, 0.4397], ["Ga", 0.8333, 0.5, 0.4397], ["Ga", 0.0, 0.8333, 0.4397], ["Ga", 1.0, 0.3333, 0.4397], ["N", 0.0, 0.5, 0.4258], ["N", 0.1667, 0.8333, 0.4258], ["N", 0.0, 0.0, 0.4258], ["N", 0.1667, 0.3333, 0.4258], ["N", 0.3333, 0.6667, 0.4258], ["N", 0.3333, 0.1667, 0.4258], ["N", 0.5, 0.5, 0.4258], ["N", 0.6667, 0.8333, 0.4258], ["N", 0.5, 0.0, 0.4258], ["N", 0.6667, 0.3333, 0.4258], ["N", 0.8333, 0.6667, 0.4258], ["N", 0.8333, 0.1667, 0.4258], ["Ga", 0.0, 0.5, 0.3833], ["Ga", 0.1667, 0.8333, 0.3833], ["Ga", 0.0, 0.0, 0.3833], ["Ga", 0.1667, 0.3333, 0.3833], ["Ga", 0.3333, 0.6667, 0.3833], ["Ga", 0.3333, 0.1667, 0.3833], ["Ga", 0.5, 0.5, 0.3833], ["Ga", 0.6667, 0.8333, 0.3833], ["Ga", 0.5, 0.0, 0.3833], ["Ga", 0.6667, 0.3333, 0.3833], ["Ga", 0.8333, 0.6667, 0.3833], ["Ga", 0.8333, 0.1667, 0.3833], ["N", 0.1667, 0.6667, 0.3694], ["N", 0.3333, 1.0, 0.3694], ["N", 0.1667, 0.1667, 0.3694], ["N", 0.3333, 0.5, 0.3694], ["N", 0.5, 0.8333, 0.3694], ["N", 0.5, 0.3333, 0.3694], ["N", 0.6667, 0.6667, 0.3694], ["N", 0.8333, 1.0, 0.3694], ["N", 0.6667, 0.1667, 0.3694], ["N", 0.8333, 0.5, 0.3694], ["N", 0.0, 0.8333, 0.3694], ["N", 1.0, 0.3333, 0.3694], ["H", 0.3333, 1.0, 0.3473], ["H", 0.1667, 0.1667, 0.3473], ["H", 0.3333, 0.5, 0.3473], ["H", 0.5, 0.8333, 0.3473], ["H", 0.6667, 0.6667, 0.3473], ["H", 0.6667, 0.1667, 0.3473], ["H", 0.8333, 0.5, 0.3473], ["H", 0.0, 0.8333, 0.3473], ["H", 1.0, 0.3333, 0.3473], ["Ga", 0.0036, 0.5018, 0.0027], ["Ga", 0.1681, 0.8297, 0.9947], ["Ga", 0.0096, 0.0031, 0.0011], ["Ga", 0.1713, 0.335, 0.0027], ["Ga", 0.3401, 0.6704, 0.001], ["Ga", 0.3355, 0.164, 0.9988], ["Ga", 0.5029, 0.5011, 0.0025], ["Ga", 0.6762, 0.8392, 0.996], ["Ga", 0.5081, 0.0012, 0.9988], ["Ga", 0.6695, 0.3345, 0.0026], ["Ga", 0.8371, 0.6714, 0.0006], ["Ga", 0.8374, 0.1661, 0.0009], ["N", 0.1719, 0.67, 0.0134], ["N", 0.3351, 0.996, 0.0119], ["N", 0.1742, 0.1698, 0.014], ["N", 0.3367, 0.5025, 0.0148], ["N", 0.5088, 0.8356, 0.0132], ["N", 0.4991, 0.3313, 0.0144], ["N", 0.6695, 0.6702, 0.0136], ["N", 0.8412, 0.0024, 0.0141], ["N", 0.6715, 0.1682, 0.0143], ["N", 0.8364, 0.5037, 0.0142], ["N", 0.0073, 0.8329, 0.0134], ["N", 0.0031, 0.3336, 0.0149], ["Ga", 0.1681, 0.6688, 0.0561], ["Ga", 0.333, 0.9985, 0.055], ["Ga", 0.1679, 0.1665, 0.0566], ["Ga", 0.3338, 0.5008, 0.0571], ["Ga", 0.5024, 0.8343, 0.0557], ["Ga", 0.4988, 0.3322, 0.0567], ["Ga", 0.6676, 0.6686, 0.0561], ["Ga", 0.8338, 0.9996, 0.0561], ["Ga", 0.667, 0.166, 0.0566], ["Ga", 0.8336, 0.501, 0.0568], ["Ga", 0.0019, 0.8331, 0.0559], ["Ga", 0.9997, 0.3327, 0.057], ["N", 0.0, 0.5, 0.0702], ["N", 0.1667, 0.8333, 0.0702], ["N", 0.0, 0.0, 0.0702], ["N", 0.1667, 0.3333, 0.0702], ["N", 0.3333, 0.6667, 0.0702], ["N", 0.3333, 0.1667, 0.0702], ["N", 0.5, 0.5, 0.0702], ["N", 0.6667, 0.8333, 0.0702], ["N", 0.5, 0.0, 0.0702], ["N", 0.6667, 0.3333, 0.0702], ["N", 0.8333, 0.6667, 0.0702], ["N", 0.8333, 0.1667, 0.0702], ["Ga", 0.0, 0.5, 0.1127], ["Ga", 0.1667, 0.8333, 0.1127], ["Ga", 0.0, 0.0, 0.1127], ["Ga", 0.1667, 0.3333, 0.1127], ["Ga", 0.3333, 0.6667, 0.1127], ["Ga", 0.3333, 0.1667, 0.1127], ["Ga", 0.5, 0.5, 0.1127], ["Ga", 0.6667, 0.8333, 0.1127], ["Ga", 0.5, 0.0, 0.1127], ["Ga", 0.6667, 0.3333, 0.1127], ["Ga", 0.8333, 0.6667, 0.1127], ["Ga", 0.8333, 0.1667, 0.1127], ["N", 0.1667, 0.6667, 0.1266], ["N", 0.3333, 1.0, 0.1266], ["N", 0.1667, 0.1667, 0.1266], ["N", 0.3333, 0.5, 0.1266], ["N", 0.5, 0.8333, 0.1266], ["N", 0.5, 0.3333, 0.1266], ["N", 0.6667, 0.6667, 0.1266], ["N", 0.8333, 1.0, 0.1266], ["N", 0.6667, 0.1667, 0.1266], ["N", 0.8333, 0.5, 0.1266], ["N", 0.0, 0.8333, 0.1266], ["N", 1.0, 0.3333, 0.1266], ["Ga", 0.1667, 0.6667, 0.169], ["Ga", 0.3333, 1.0, 0.169], ["Ga", 0.1667, 0.1667, 0.169], ["Ga", 0.3333, 0.5, 0.169], ["Ga", 0.5, 0.8333, 0.169], ["Ga", 0.5, 0.3333, 0.169], ["Ga", 0.6667, 0.6667, 0.169], ["Ga", 0.8333, 1.0, 0.169], ["Ga", 0.6667, 0.1667, 0.169], ["Ga", 0.8333, 0.5, 0.169], ["Ga", 0.0, 0.8333, 0.169], ["Ga", 1.0, 0.3333, 0.169], ["N", 0.0, 0.5, 0.1829], ["N", 0.1667, 0.8333, 0.1829], ["N", 0.0, 0.0, 0.1829], ["N", 0.1667, 0.3333, 0.1829], ["N", 0.3333, 0.6667, 0.1829], ["N", 0.3333, 0.1667, 0.1829], ["N", 0.5, 0.5, 0.1829], ["N", 0.6667, 0.8333, 0.1829], ["N", 0.5, 0.0, 0.1829], ["N", 0.6667, 0.3333, 0.1829], ["N", 0.8333, 0.6667, 0.1829], ["N", 0.8333, 0.1667, 0.1829], ["Ga", 0.0, 0.5, 0.2254], ["Ga", 0.1667, 0.8333, 0.2254], ["Ga", 0.0, 0.0, 0.2254], ["Ga", 0.1667, 0.3333, 0.2254], ["Ga", 0.3333, 0.6667, 0.2254], ["Ga", 0.3333, 0.1667, 0.2254], ["Ga", 0.5, 0.5, 0.2254], ["Ga", 0.6667, 0.8333, 0.2254], ["Ga", 0.5, 0.0, 0.2254], ["Ga", 0.6667, 0.3333, 0.2254], ["Ga", 0.8333, 0.6667, 0.2254], ["Ga", 0.8333, 0.1667, 0.2254], ["N", 0.1667, 0.6667, 0.2393], ["N", 0.3333, 1.0, 0.2393], ["N", 0.1667, 0.1667, 0.2393], ["N", 0.3333, 0.5, 0.2393], ["N", 0.5, 0.8333, 0.2393], ["N", 0.5, 0.3333, 0.2393], ["N", 0.6667, 0.6667, 0.2393], ["N", 0.8333, 1.0, 0.2393], ["N", 0.6667, 0.1667, 0.2393], ["N", 0.8333, 0.5, 0.2393], ["N", 0.0, 0.8333, 0.2393], ["N", 1.0, 0.3333, 0.2393], ["H", 0.3333, 1.0, 0.2614], ["H", 0.1667, 0.1667, 0.2614], ["H", 0.3333, 0.5, 0.2614], ["H", 0.5, 0.8333, 0.2614], ["H", 0.6667, 0.6667, 0.2614], ["H", 0.6667, 0.1667, 0.2614], ["H", 0.8333, 0.5, 0.2614], ["H", 0.0, 0.8333, 0.2614], ["H", 1.0, 0.3333, 0.2614], ["N", 0.7734, 0.0211, 0.7899], ["O", 0.9324, 0.6635, 0.7475], ["Hf", 0.1847, 0.002, 0.9287], ["N", 0.6504, 0.6231, 0.6987], ["O", 0.8356, 0.1398, 0.65], ["Al", 0.9143, 0.4475, 0.8339], ["Hf", 0.6543, 0.5017, 0.9387], ["O", 0.3553, 0.1913, 0.6469], ["N", 0.2177, 0.1585, 0.892], ["Al", 0.986, 0.645, 0.7128], ["N", 0.5103, 0.5226, 0.6451], ["N", 0.7265, 0.8809, 0.9565], ["O", 0.6913, 0.3234, 0.6463], ["Hf", 0.428, 0.5961, 0.824], ["O", 0.3187, 0.6123, 0.8593], ["O", 0.0228, 0.6419, 0.8277], ["Al", 0.0129, 0.337, 0.9488], ["N", 0.1661, 0.8064, 0.9516], ["N", 0.4654, 0.4761, 0.8585], ["O", 0.753, 0.4801, 0.7988], ["O", 0.9497, 0.7802, 0.6984], ["N", 0.0447, 0.0107, 0.6532], ["Hf", 0.1807, 0.6987, 0.863], ["Al", 0.3371, 0.5009, 0.9481], ["Hf", 0.0108, 0.1741, 0.8114], ["Al", 0.445, 0.9164, 0.8206], ["O", 0.0746, 0.2506, 0.854], ["Al", 0.4025, 0.3054, 0.8826], ["O", 0.0484, 0.7175, 0.8883], ["O", 0.3466, 0.1298, 0.7479], ["O", 0.4548, 0.2227, 0.8543], ["O", 0.648, 0.3433, 0.9629], ["N", 0.5324, 0.8662, 0.9038], ["Hf", 0.5894, 0.8778, 0.7631], ["O", 0.359, 0.3789, 0.751], ["O", 0.0755, 0.9124, 0.8495], ["O", 0.6122, 0.6186, 0.8069], ["O", 0.1245, 0.8022, 0.6479], ["O", 0.4858, 0.4973, 0.9614], ["Al", 0.8247, 0.3238, 0.6749], ["O", 0.6399, 0.4641, 0.7462], ["O", 0.2293, 0.6713, 0.9061], ["N", 0.5072, 0.3026, 0.6939], ["O", 0.7545, 0.3987, 0.8546], ["O", 0.8767, 0.0813, 0.9032], ["Hf", 0.5173, 0.0153, 0.8794], ["N", 0.6939, 0.7553, 0.7505], ["Al", 0.8745, 0.8607, 0.9461], ["Al", 0.9602, 0.7605, 0.83], ["Al", 0.6007, 0.9734, 0.6694], ["O", 0.6079, 0.7737, 0.8522], ["O", 0.1758, 0.359, 0.9615], ["Al", 0.649, 0.6791, 0.6607], ["O", 0.642, 0.8381, 0.6508], ["N", 0.9657, 0.891, 0.9097], ["Hf", 0.1674, 0.4162, 0.8802], ["N", 0.5458, 0.347, 0.9084], ["Al", 0.6696, 0.4594, 0.7065], ["O", 0.8269, 0.6851, 0.9597], ["Al", 0.7155, 0.356, 0.893], ["Al", 0.2708, 0.8121, 0.6714], ["Hf", 0.1562, 0.4977, 0.6771], ["Al", 0.3462, 0.7777, 0.7224], ["Hf", 0.969, 0.1285, 0.679], ["O", 0.6643, 0.6567, 0.9085], ["N", 0.6129, 0.1848, 0.7772], ["Al", 0.4253, 0.059, 0.7713], ["N", 0.6493, 0.1478, 0.6895], ["Hf", 0.3847, 0.3794, 0.6717], ["O", 0.3413, 0.9875, 0.8036], ["Al", 0.7973, 0.7945, 0.7146], ["Hf", 0.4711, 0.0954, 0.7144], ["Hf", 0.6082, 0.4489, 0.8346], ["Hf", 0.4909, 0.5636, 0.7321], ["Al", 0.3019, 0.3074, 0.7899], ["O", 0.5063, 0.0223, 0.6436], ["N", 0.3138, 0.9921, 0.6865], ["O", 0.0368, 0.9907, 0.9616], ["O", 0.9843, 0.4592, 0.6509], ["Hf", 0.0462, 0.613, 0.9278], ["O", 0.9838, 0.315, 0.693], ["O", 0.3354, 0.4954, 0.6984], ["O", 0.1814, 0.1725, 0.701], ["N", 0.531, 0.0074, 0.9579], ["Hf", 0.0087, 0.0553, 0.879], ["O", 0.9032, 0.0066, 0.8382], ["Al", 0.2364, 0.2037, 0.739], ["N", 0.4927, 0.7964, 0.8014], ["O", 0.8397, 0.9623, 0.7012], ["Hf", 0.8566, 0.6977, 0.8912], ["O", 0.893, 0.293, 0.8141], ["O", 0.8608, 0.1887, 0.9601], ["O", 0.4772, 0.3376, 0.7992], ["O", 0.2047, 0.1647, 0.8175], ["O", 0.3314, 0.1435, 0.9576], ["O", 0.7991, 0.6666, 0.8496], ["O", 0.3497, 0.6607, 0.9599], ["O", 0.4454, 0.849, 0.6893], ["Hf", 0.7183, 0.0272, 0.9313], ["Hf", 0.2757, 0.0552, 0.8396], ["Al", 0.532, 0.1899, 0.662], ["O", 0.8917, 0.8079, 0.8005], ["Hf", 0.7345, 0.8513, 0.8174], ["N", 0.664, 0.177, 0.9049], ["O", 0.8372, 0.4767, 0.6987], ["O", 0.0498, 0.4777, 0.859], ["O", 0.4237, 0.6934, 0.7411], ["N", 0.337, 0.8914, 0.8525], ["Al", 0.218, 0.0733, 0.6729], ["Al", 0.6152, 0.3475, 0.7765], ["Al", 0.72, 0.1506, 0.8036], ["O", 0.1864, 0.3429, 0.6514], ["O", 0.0454, 0.4006, 0.9135], ["O", 0.1277, 0.1915, 0.7697], ["N", 0.3643, 0.0017, 0.9104], ["O", 0.8167, 0.7142, 0.6452], ["N", 0.1671, 0.673, 0.7029], ["N", 0.4431, 0.9379, 0.7458], ["Al", 0.9813, 0.8226, 0.6612], ["O", 0.2776, 0.6667, 0.6491], ["N", 0.8305, 0.5222, 0.9138], ["Hf", 0.516, 0.1701, 0.9364], ["O", 0.6061, 0.0578, 0.8348], ["Hf", 0.3694, 0.8374, 0.9352], ["Hf", 0.7852, 0.6498, 0.7721], ["Hf", 0.511, 0.6737, 0.8884], ["O", 0.004, 0.4839, 0.9626], ["O", 0.3451, 0.4977, 0.9099], ["O", 0.2728, 0.4374, 0.8048]]}, "structure_after_r2scan": {"lattice_angstrom": [[9.567, 5.524, 0.0], [-9.567, 5.524, 0.0], [0.0, 0.0, 46.094]], "sites_fractional": [["Ga", 0.9964, 0.4946, 0.6116], ["Ga", 0.1583, 0.8245, 0.6077], ["Ga", 0.0057, 0.001, 0.6114], ["Ga", 0.167, 0.3331, 0.61], ["Ga", 0.3253, 0.6628, 0.6101], ["Ga", 0.3329, 0.1669, 0.6062], ["Ga", 0.4977, 0.4994, 0.6059], ["Ga", 0.662, 0.8342, 0.6093], ["Ga", 0.4984, 0.9995, 0.6046], ["Ga", 0.6714, 0.3331, 0.6075], ["Ga", 0.8261, 0.6679, 0.6061], ["Ga", 0.8337, 0.1624, 0.6099], ["N", 0.1594, 0.66, 0.5947], ["N", 0.326, 0.9953, 0.5944], ["N", 0.166, 0.1677, 0.595], ["N", 0.3277, 0.4994, 0.5945], ["N", 0.4938, 0.828, 0.5948], ["N", 0.5025, 0.3312, 0.5937], ["N", 0.6627, 0.6703, 0.593], ["N", 0.835, 0.9962, 0.5963], ["N", 0.6708, 0.1654, 0.5935], ["N", 0.8353, 0.5032, 0.5955], ["N", 0.9978, 0.8339, 0.5944], ["N", 0.9989, 0.3302, 0.5958], ["Ga", 0.1654, 0.665, 0.5526], ["Ga", 0.3316, 0.9991, 0.5519], ["Ga", 0.1656, 0.167, 0.5526], ["Ga", 0.3315, 0.5, 0.5525], ["Ga", 0.499, 0.8311, 0.5524], ["Ga", 0.5009, 0.3332, 0.5518], ["Ga", 0.6662, 0.6679, 0.5515], ["Ga", 0.8339, 0.9995, 0.5533], ["Ga", 0.6685, 0.1671, 0.5518], ["Ga", 0.8347, 0.5006, 0.5527], ["Ga", 0.0001, 0.8345, 0.5523], ["Ga", 0.0001, 0.3331, 0.5533], ["N", 0.0, 0.5, 0.5385], ["N", 0.1667, 0.8333, 0.5385], ["N", 0.0, 0.0, 0.5385], ["N", 0.1667, 0.3333, 0.5385], ["N", 0.3333, 0.6667, 0.5385], ["N", 0.3333, 0.1667, 0.5385], ["N", 0.5, 0.5, 0.5385], ["N", 0.6667, 0.8333, 0.5385], ["N", 0.5, 0.0, 0.5385], ["N", 0.6667, 0.3333, 0.5385], ["N", 0.8333, 0.6667, 0.5385], ["N", 0.8333, 0.1667, 0.5385], ["Ga", 0.0, 0.5, 0.496], ["Ga", 0.1667, 0.8333, 0.496], ["Ga", 0.0, 0.0, 0.496], ["Ga", 0.1667, 0.3333, 0.496], ["Ga", 0.3333, 0.6667, 0.496], ["Ga", 0.3333, 0.1667, 0.496], ["Ga", 0.5, 0.5, 0.496], ["Ga", 0.6667, 0.8333, 0.496], ["Ga", 0.5, 0.0, 0.496], ["Ga", 0.6667, 0.3333, 0.496], ["Ga", 0.8333, 0.6667, 0.496], ["Ga", 0.8333, 0.1667, 0.496], ["N", 0.1667, 0.6667, 0.4821], ["N", 0.3333, 1.0, 0.4821], ["N", 0.1667, 0.1667, 0.4821], ["N", 0.3333, 0.5, 0.4821], ["N", 0.5, 0.8333, 0.4821], ["N", 0.5, 0.3333, 0.4821], ["N", 0.6667, 0.6667, 0.4821], ["N", 0.8333, 1.0, 0.4821], ["N", 0.6667, 0.1667, 0.4821], ["N", 0.8333, 0.5, 0.4821], ["N", 0.0, 0.8333, 0.4821], ["N", 1.0, 0.3333, 0.4821], ["Ga", 0.1667, 0.6667, 0.4397], ["Ga", 0.3333, 1.0, 0.4397], ["Ga", 0.1667, 0.1667, 0.4397], ["Ga", 0.3333, 0.5, 0.4397], ["Ga", 0.5, 0.8333, 0.4397], ["Ga", 0.5, 0.3333, 0.4397], ["Ga", 0.6667, 0.6667, 0.4397], ["Ga", 0.8333, 1.0, 0.4397], ["Ga", 0.6667, 0.1667, 0.4397], ["Ga", 0.8333, 0.5, 0.4397], ["Ga", 0.0, 0.8333, 0.4397], ["Ga", 1.0, 0.3333, 0.4397], ["N", 0.0, 0.5, 0.4258], ["N", 0.1667, 0.8333, 0.4258], ["N", 0.0, 0.0, 0.4258], ["N", 0.1667, 0.3333, 0.4258], ["N", 0.3333, 0.6667, 0.4258], ["N", 0.3333, 0.1667, 0.4258], ["N", 0.5, 0.5, 0.4258], ["N", 0.6667, 0.8333, 0.4258], ["N", 0.5, 0.0, 0.4258], ["N", 0.6667, 0.3333, 0.4258], ["N", 0.8333, 0.6667, 0.4258], ["N", 0.8333, 0.1667, 0.4258], ["Ga", 0.0, 0.5, 0.3833], ["Ga", 0.1667, 0.8333, 0.3833], ["Ga", 0.0, 0.0, 0.3833], ["Ga", 0.1667, 0.3333, 0.3833], ["Ga", 0.3333, 0.6667, 0.3833], ["Ga", 0.3333, 0.1667, 0.3833], ["Ga", 0.5, 0.5, 0.3833], ["Ga", 0.6667, 0.8333, 0.3833], ["Ga", 0.5, 0.0, 0.3833], ["Ga", 0.6667, 0.3333, 0.3833], ["Ga", 0.8333, 0.6667, 0.3833], ["Ga", 0.8333, 0.1667, 0.3833], ["N", 0.1667, 0.6667, 0.3694], ["N", 0.3333, 1.0, 0.3694], ["N", 0.1667, 0.1667, 0.3694], ["N", 0.3333, 0.5, 0.3694], ["N", 0.5, 0.8333, 0.3694], ["N", 0.5, 0.3333, 0.3694], ["N", 0.6667, 0.6667, 0.3694], ["N", 0.8333, 1.0, 0.3694], ["N", 0.6667, 0.1667, 0.3694], ["N", 0.8333, 0.5, 0.3694], ["N", 0.0, 0.8333, 0.3694], ["N", 1.0, 0.3333, 0.3694], ["H", 0.3333, 1.0, 0.3473], ["H", 0.1667, 0.1667, 0.3473], ["H", 0.3333, 0.5, 0.3473], ["H", 0.5, 0.8333, 0.3473], ["H", 0.6667, 0.6667, 0.3473], ["H", 0.6667, 0.1667, 0.3473], ["H", 0.8333, 0.5, 0.3473], ["H", 0.0, 0.8333, 0.3473], ["H", 1.0, 0.3333, 0.3473], ["Ga", 0.0026, 0.5016, 0.001], ["Ga", 0.1661, 0.8335, 0.9963], ["Ga", 0.0057, 0.004, 0.0013], ["Ga", 0.1693, 0.3362, 0.003], ["Ga", 0.3384, 0.6714, 0.0015], ["Ga", 0.3338, 0.1659, 0.9996], ["Ga", 0.5, 0.5015, 0.0028], ["Ga", 0.6727, 0.8391, 0.996], ["Ga", 0.5047, 0.0013, 0.9993], ["Ga", 0.667, 0.3358, 0.0022], ["Ga", 0.8355, 0.6718, 0.0003], ["Ga", 0.8344, 0.1663, 0.0003], ["N", 0.1687, 0.6693, 0.0134], ["N", 0.3336, 0.9985, 0.013], ["N", 0.1714, 0.1706, 0.0143], ["N", 0.3346, 0.5034, 0.0154], ["N", 0.5069, 0.8362, 0.0137], ["N", 0.4976, 0.3327, 0.0149], ["N", 0.6681, 0.6701, 0.0136], ["N", 0.8381, 0.0034, 0.0142], ["N", 0.67, 0.1698, 0.0141], ["N", 0.8363, 0.5041, 0.0136], ["N", 0.0037, 0.8345, 0.014], ["N", 0.0003, 0.3344, 0.0145], ["Ga", 0.1671, 0.6681, 0.0559], ["Ga", 0.3329, 0.9989, 0.0554], ["Ga", 0.1675, 0.1667, 0.0566], ["Ga", 0.3336, 0.501, 0.0573], ["Ga", 0.5022, 0.8343, 0.0558], ["Ga", 0.4988, 0.3325, 0.0568], ["Ga", 0.6675, 0.6686, 0.0559], ["Ga", 0.8333, 0.9998, 0.056], ["Ga", 0.6668, 0.1663, 0.0563], ["Ga", 0.8339, 0.5012, 0.0563], ["Ga", 0.0012, 0.8332, 0.056], ["Ga", 0.9992, 0.333, 0.0567], ["N", 0.0, 0.5, 0.0702], ["N", 0.1667, 0.8333, 0.0702], ["N", 0.0, 0.0, 0.0702], ["N", 0.1667, 0.3333, 0.0702], ["N", 0.3333, 0.6667, 0.0702], ["N", 0.3333, 0.1667, 0.0702], ["N", 0.5, 0.5, 0.0702], ["N", 0.6667, 0.8333, 0.0702], ["N", 0.5, 0.0, 0.0702], ["N", 0.6667, 0.3333, 0.0702], ["N", 0.8333, 0.6667, 0.0702], ["N", 0.8333, 0.1667, 0.0702], ["Ga", 0.0, 0.5, 0.1127], ["Ga", 0.1667, 0.8333, 0.1127], ["Ga", 0.0, 0.0, 0.1127], ["Ga", 0.1667, 0.3333, 0.1127], ["Ga", 0.3333, 0.6667, 0.1127], ["Ga", 0.3333, 0.1667, 0.1127], ["Ga", 0.5, 0.5, 0.1127], ["Ga", 0.6667, 0.8333, 0.1127], ["Ga", 0.5, 0.0, 0.1127], ["Ga", 0.6667, 0.3333, 0.1127], ["Ga", 0.8333, 0.6667, 0.1127], ["Ga", 0.8333, 0.1667, 0.1127], ["N", 0.1667, 0.6667, 0.1266], ["N", 0.3333, 1.0, 0.1266], ["N", 0.1667, 0.1667, 0.1266], ["N", 0.3333, 0.5, 0.1266], ["N", 0.5, 0.8333, 0.1266], ["N", 0.5, 0.3333, 0.1266], ["N", 0.6667, 0.6667, 0.1266], ["N", 0.8333, 1.0, 0.1266], ["N", 0.6667, 0.1667, 0.1266], ["N", 0.8333, 0.5, 0.1266], ["N", 0.0, 0.8333, 0.1266], ["N", 1.0, 0.3333, 0.1266], ["Ga", 0.1667, 0.6667, 0.169], ["Ga", 0.3333, 1.0, 0.169], ["Ga", 0.1667, 0.1667, 0.169], ["Ga", 0.3333, 0.5, 0.169], ["Ga", 0.5, 0.8333, 0.169], ["Ga", 0.5, 0.3333, 0.169], ["Ga", 0.6667, 0.6667, 0.169], ["Ga", 0.8333, 1.0, 0.169], ["Ga", 0.6667, 0.1667, 0.169], ["Ga", 0.8333, 0.5, 0.169], ["Ga", 0.0, 0.8333, 0.169], ["Ga", 1.0, 0.3333, 0.169], ["N", 0.0, 0.5, 0.1829], ["N", 0.1667, 0.8333, 0.1829], ["N", 0.0, 0.0, 0.1829], ["N", 0.1667, 0.3333, 0.1829], ["N", 0.3333, 0.6667, 0.1829], ["N", 0.3333, 0.1667, 0.1829], ["N", 0.5, 0.5, 0.1829], ["N", 0.6667, 0.8333, 0.1829], ["N", 0.5, 0.0, 0.1829], ["N", 0.6667, 0.3333, 0.1829], ["N", 0.8333, 0.6667, 0.1829], ["N", 0.8333, 0.1667, 0.1829], ["Ga", 0.0, 0.5, 0.2254], ["Ga", 0.1667, 0.8333, 0.2254], ["Ga", 0.0, 0.0, 0.2254], ["Ga", 0.1667, 0.3333, 0.2254], ["Ga", 0.3333, 0.6667, 0.2254], ["Ga", 0.3333, 0.1667, 0.2254], ["Ga", 0.5, 0.5, 0.2254], ["Ga", 0.6667, 0.8333, 0.2254], ["Ga", 0.5, 0.0, 0.2254], ["Ga", 0.6667, 0.3333, 0.2254], ["Ga", 0.8333, 0.6667, 0.2254], ["Ga", 0.8333, 0.1667, 0.2254], ["N", 0.1667, 0.6667, 0.2393], ["N", 0.3333, 1.0, 0.2393], ["N", 0.1667, 0.1667, 0.2393], ["N", 0.3333, 0.5, 0.2393], ["N", 0.5, 0.8333, 0.2393], ["N", 0.5, 0.3333, 0.2393], ["N", 0.6667, 0.6667, 0.2393], ["N", 0.8333, 1.0, 0.2393], ["N", 0.6667, 0.1667, 0.2393], ["N", 0.8333, 0.5, 0.2393], ["N", 0.0, 0.8333, 0.2393], ["N", 1.0, 0.3333, 0.2393], ["H", 0.3333, 1.0, 0.2614], ["H", 0.1667, 0.1667, 0.2614], ["H", 0.3333, 0.5, 0.2614], ["H", 0.5, 0.8333, 0.2614], ["H", 0.6667, 0.6667, 0.2614], ["H", 0.6667, 0.1667, 0.2614], ["H", 0.8333, 0.5, 0.2614], ["H", 0.0, 0.8333, 0.2614], ["H", 1.0, 0.3333, 0.2614], ["N", 0.7659, 0.0059, 0.7904], ["O", 0.9267, 0.6479, 0.7473], ["Hf", 0.178, 0.0156, 0.9292], ["N", 0.6454, 0.6094, 0.6988], ["O", 0.8411, 0.1416, 0.6502], ["Al", 0.9099, 0.4257, 0.8363], ["Hf", 0.6377, 0.4985, 0.9374], ["O", 0.3515, 0.183, 0.6472], ["N", 0.1998, 0.1688, 0.8948], ["Al", 0.9792, 0.6289, 0.7126], ["N", 0.508, 0.5142, 0.6452], ["N", 0.7182, 0.8758, 0.9566], ["O", 0.6872, 0.3109, 0.6467], ["Hf", 0.4146, 0.5742, 0.8256], ["O", 0.315, 0.5991, 0.8615], ["O", 0.0093, 0.6179, 0.8295], ["Al", 0.0092, 0.3322, 0.9474], ["N", 0.1599, 0.8145, 0.9544], ["N", 0.4442, 0.4396, 0.8561], ["O", 0.7418, 0.4633, 0.7977], ["O", 0.9439, 0.7665, 0.6986], ["N", 0.0415, 0.0017, 0.6534], ["Hf", 0.1655, 0.6729, 0.8659], ["Al", 0.3308, 0.5038, 0.9483], ["Hf", 0.9935, 0.1505, 0.8105], ["Al", 0.4337, 0.8909, 0.8214], ["O", 0.0595, 0.2266, 0.8517], ["Al", 0.3897, 0.2812, 0.882], ["O", 0.0294, 0.7007, 0.8879], ["O", 0.3381, 0.1124, 0.7478], ["O", 0.4243, 0.1641, 0.8593], ["O", 0.6381, 0.3447, 0.963], ["N", 0.5145, 0.8643, 0.9046], ["Hf", 0.5827, 0.8623, 0.7636], ["O", 0.3515, 0.3632, 0.7519], ["O", 0.0628, 0.8926, 0.8497], ["O", 0.6018, 0.6024, 0.8074], ["O", 0.1172, 0.7895, 0.648], ["O", 0.4776, 0.4979, 0.9624], ["Al", 0.8222, 0.3083, 0.6746], ["O", 0.6295, 0.448, 0.746], ["O", 0.2039, 0.6596, 0.9106], ["N", 0.5017, 0.2888, 0.694], ["O", 0.7449, 0.3846, 0.855], ["O", 0.8451, 0.0476, 0.9008], ["Hf", 0.4982, 0.0196, 0.8786], ["N", 0.6869, 0.7399, 0.7509], ["Al", 0.868, 0.8582, 0.9459], ["Al", 0.9511, 0.7396, 0.83], ["Al", 0.5894, 0.9581, 0.6698], ["O", 0.5989, 0.7569, 0.8529], ["O", 0.1722, 0.3636, 0.9627], ["Al", 0.6453, 0.6699, 0.6613], ["O", 0.6381, 0.8306, 0.6512], ["N", 0.9624, 0.8834, 0.9103], ["Hf", 0.1703, 0.3853, 0.8799], ["N", 0.5353, 0.3409, 0.9082], ["Al", 0.6641, 0.4453, 0.7065], ["O", 0.8297, 0.6834, 0.9595], ["Al", 0.7069, 0.3512, 0.8937], ["Al", 0.2618, 0.7981, 0.6719], ["Hf", 0.1532, 0.485, 0.6775], ["Al", 0.3395, 0.7596, 0.7229], ["Hf", 0.9657, 0.1167, 0.6798], ["O", 0.6552, 0.6564, 0.9086], ["N", 0.6008, 0.1662, 0.777], ["Al", 0.415, 0.0387, 0.7713], ["N", 0.6442, 0.1324, 0.6898], ["Hf", 0.3832, 0.3696, 0.6716], ["O", 0.328, 0.9564, 0.8025], ["Al", 0.7913, 0.7804, 0.7152], ["Hf", 0.4639, 0.0784, 0.7148], ["Hf", 0.6088, 0.4484, 0.8337], ["Hf", 0.485, 0.5473, 0.7328], ["Al", 0.2917, 0.289, 0.7912], ["O", 0.5019, 0.0126, 0.6438], ["N", 0.3063, 0.9789, 0.6864], ["O", 0.0264, 0.9939, 0.9619], ["O", 0.9819, 0.4485, 0.6511], ["Hf", 0.029, 0.635, 0.931], ["O", 0.9825, 0.3047, 0.6938], ["O", 0.3301, 0.4812, 0.6987], ["O", 0.1748, 0.1602, 0.7013], ["N", 0.5205, 0.0044, 0.9586], ["Hf", 0.9929, 0.044, 0.8784], ["O", 0.8903, 0.9825, 0.838], ["Al", 0.2296, 0.1892, 0.7395], ["N", 0.4899, 0.7788, 0.802], ["O", 0.8363, 0.9489, 0.7014], ["Hf", 0.8428, 0.6933, 0.8903], ["O", 0.88, 0.2738, 0.8148], ["O", 0.8551, 0.1861, 0.9597], ["O", 0.4676, 0.3179, 0.8], ["O", 0.195, 0.143, 0.8172], ["O", 0.3268, 0.149, 0.959], ["O", 0.7865, 0.6528, 0.8487], ["O", 0.3468, 0.6641, 0.9609], ["O", 0.4366, 0.8348, 0.6896], ["Hf", 0.7056, 0.0205, 0.9309], ["Hf", 0.2581, 0.022, 0.8369], ["Al", 0.5286, 0.1792, 0.6628], ["O", 0.884, 0.7876, 0.8004], ["Hf", 0.722, 0.8306, 0.8174], ["N", 0.6527, 0.1711, 0.9058], ["O", 0.8311, 0.4613, 0.6988], ["O", 0.0486, 0.4562, 0.8602], ["O", 0.4177, 0.677, 0.7415], ["N", 0.3222, 0.8641, 0.853], ["Al", 0.2144, 0.0642, 0.6732], ["Al", 0.6025, 0.329, 0.7764], ["Al", 0.7079, 0.1339, 0.8037], ["O", 0.1853, 0.3342, 0.6512], ["O", 0.0427, 0.3444, 0.9113], ["O", 0.1186, 0.1741, 0.7697], ["N", 0.3495, 0.0014, 0.9118], ["O", 0.8129, 0.7076, 0.6454], ["N", 0.1615, 0.6584, 0.7032], ["N", 0.4339, 0.9196, 0.7457], ["Al", 0.9769, 0.8129, 0.6618], ["O", 0.2732, 0.6563, 0.6492], ["N", 0.8147, 0.5205, 0.9139], ["Hf", 0.5085, 0.1679, 0.9374], ["O", 0.5906, 0.042, 0.8344], ["Hf", 0.3566, 0.836, 0.9358], ["Hf", 0.7795, 0.6325, 0.7717], ["Hf", 0.5009, 0.6823, 0.8901], ["O", 0.0011, 0.4827, 0.9599], ["O", 0.3454, 0.5012, 0.9107], ["O", 0.2618, 0.42, 0.8055]]}, "definitions": "The barrier for holes is the channel's valence edge less the insulator's, and that for electrons is the insulator's conduction edge less the channel's. By our own rule, the glass's valence edge passes over one filled level for every 20 anions, which in oxides usually puts it 0.2 to 0.7 eV under the highest, and with nitrogen can put it further. Its conduction edge passes over up to as many empty levels that are spread over fewer than ten atoms.", "run_times": ["r²SCAN and HSE06 on the channel's crystal (4 atoms): 11 s on 16 vCPUs (Intel Xeon).", "melt, quench and vibrations of the glass with PET-MAD, 6 runs (111 atoms): 2,237 to 5,123 s each on 4 vCPUs (AMD EPYC).", "r²SCAN relaxation of the glass in the DFT code, 6 runs (111 atoms): 168 to 415 s each on 16 vCPUs (AMD EPYC, Intel Xeon).", "levels of the glass in the DFT code, once with HSE06 and twice with dielectric-dependent PBE0, 6 runs (111 atoms): 306 to 1,129 s each on 16 vCPUs (AMD EPYC, Intel Xeon).", "melt and quench of the insulator on the channel with PET-MAD, 10 runs (297 atoms): 852 to 1,817 s each on 16 vCPUs (AMD EPYC, Intel Xeon).", "r²SCAN relaxation of the stack in the DFT code, 10 runs (387 atoms): 419 to 1,019 s each on 16 vCPUs (AMD EPYC, Intel Xeon)."]}